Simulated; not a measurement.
{"material": "amorphous Ta₉₁Y₉ oxide", "family": "amorphous high-κ oxides", "design": {"base": "Ta", "second": "Y", "second_percent": 9, "third": null, "third_percent": 0, "fourth": null, "fourth_percent": 0, "nitrogen": 0}, "nominal_atomic_percent": {"O": 70.67, "Ta": 26.69, "Y": 2.64}, "method": "The learned potential PET-MAD-S 1.6 cooled 6 melts of about 102 atoms (starting temperature 4300 to 4500 K) at 95 to 99 K/ps, with its pressure corrected to DFT's, to 45% of their starting temperature, and then to 300 K in a few ps. r²SCAN+rVV10 then relaxed each glass's atoms and volume at 0 K. Springs kept the hot anions from pairing. So fast a quench leaves more disorder than a real glass has, and the composition may really crystallise or unmix. VASP then calculated the cells in r²SCAN+rVV10 at one k-point, without spin. A cell counts as relaxed if no force is over 0.15 eV/Å. A learned potential proposes how the ions follow a strain or a field, and directions in which it slides are pinned. That can leave one cell's modulus a fifth too high. The moduli are Voigt's averages, an upper bound. Neighbours are counted within 1.32 times the cation's usual distance to its three nearest anions, and their means are over the cations. The mean bond length averages each kind of bond's median. The formation energy is from the elements' crystals and molecules, whose runs had their own cutoff and k-meshes, with no correction. The electrons' responses are plain r²SCAN's. The spectrum is of independent electrons on a finer mesh, with the empty bands raised by HSE06's shift. Tauc's line is fitted where α is 30,000 to 200,000 per cm, and no gap is given where it ends well below the cells' lowest transitions. The index is at 633 nm, from ε∞ in a finite field, with that spectrum's dispersion.", "check_against_measurements": {"summary": "Against measurements on dense films and bulk glasses of oxides and oxynitrides, this method's mean error, and its root-mean-square error in a change, were: density 1% low and 5% (45 cases); Young's modulus 18% low and 21% (29 cases); index 1% high and 3% (34 cases); dielectric constant κ 3% low and 37% (76 cases); Tauc gap 13% low and 23% (31 cases, and 1 with no value). Over amorphous materials of all sorts, they were 1% high and 2% for 50 bond lengths, and 1% high and 13% for 53 coordination numbers. No formation energy or thermal conductivity was compared.", "properties": {"density": {"bar": "met", "least_change_taken_as_resolved": "12%"}, "Young's modulus": {"bar": "missed, with an error in a change of 21% (23% among films), against a bar of 11% and 64% for predicting no change", "least_change_taken_as_resolved": "26%"}, "refractive index": {"bar": "missed, with an error in a change of 4.1% among films, against a bar of 3.5% and 19% for predicting no change", "least_change_taken_as_resolved": "7%"}, "dielectric constant κ": {"bar": "missed, with an error in a change of 37% (45% among films), against a bar of 15% and 90% for predicting no change", "least_change_taken_as_resolved": "57%"}, "Tauc gap": {"bar": "missed, with an error in a change of 23%, against a bar of 9% and 39% for predicting no change", "least_change_taken_as_resolved": "26%"}, "mean bond length": {"bar": "missed, with an error in a change of 2.7% among films, against a bar of 2% and 22% for predicting no change", "least_change_taken_as_resolved": "4%"}, "mean coordination number": {"bar": "missed, with an error in a change of 13% (15% among films), against a bar of 10% and 69% for predicting no change", "least_change_taken_as_resolved": "17%"}}}, "density_g_per_cm3": {"mean": 7.241, "standard_error": 0.092, "cells": 6}, "youngs_modulus_gpa": {"mean": 88.681, "standard_error": 3.907, "cells": 6}, "refractive_index": {"mean": 2.088, "standard_error": 0.017, "cells": 4}, "static_dielectric_constant": {"mean": 18.61, "standard_error": 0.709, "cells": 4}, "tauc_gap_ev": {"mean": 4.634, "standard_error": 0.071, "cells": 4}, "mean_coordination": {"mean": 5.744, "standard_error": 0.046, "cells": 6}, "mean_bond_length_angstrom": {"mean": 1.998, "standard_error": 0.006, "cells": 6}, "formation_energy_ev_per_atom": {"mean": -3.092, "standard_error": 0.009, "cells": 6}, "reuss_lower_bound_on_youngs_modulus_gpa": 77.754, "neighbours": {"O": {"Ta": {"number": 2.129, "median_distance_angstrom": 1.959}, "Y": {"number": 0.253, "median_distance_angstrom": 2.328}}, "Ta": {"O": {"number": 5.634, "median_distance_angstrom": 1.959}}, "Y": {"O": {"number": 6.875, "median_distance_angstrom": 2.328}}}, "spectrum": {"note": "Near and below the gap it includes the defect states that so fast a quench leaves.", "photon_energy_ev": [3.6, 4.1, 4.6, 5.1, 5.6, 6.1, 6.6, 7.1, 7.6], "epsilon_2": [0.0, 0.0, 0.012, 0.554, 2.179, 4.445, 5.513, 5.517, 5.041]}, "notes_on_the_results": {"remarks": ["HSE06's highest filled and lowest empty levels at Γ, which may be a defect's, lie 4.77, 4.81, 4.61, 4.61 eV apart in the cells. It puts the six levels on each side of the gap 1.05 eV further apart, on average, than r²SCAN does.", "Tauc's line is fitted to the cells' mean r²SCAN spectrum of independent electrons, raised by that much, where α is 30,000 to 200,000 cm⁻¹. α first reaches 10,000 cm⁻¹ at 4.85 eV and 100,000 cm⁻¹ at 5.30 eV.", "The cells' own indices are 2.098, 2.038, 2.100, 2.116, and those cells' mean density is 7.305 g/cm³."]}, "run_times": ["melt and quench on the learned potential PET-MAD-S 1.6 (with VASP's single points, to correct its pressure), 6 runs (102 to 103 atoms): 6,411 to 10,492 s each on 4 vCPUs (AMD EPYC).", "r²SCAN+rVV10 relaxation in VASP, 6 runs (102 to 103 atoms): 381 to 3,103 s each on 16 vCPUs (AMD EPYC, Intel Xeon).", "r²SCAN response to a field in VASP, 4 runs (102 to 103 atoms): 2,335 to 4,666 s each on 16 vCPUs (AMD EPYC).", "r²SCAN+rVV10 force constants in VASP, 4 runs (102 to 103 atoms): 524 to 835 s each on 16 vCPUs (AMD EPYC, Intel Xeon).", "r²SCAN+rVV10 elastic constants in VASP, 6 runs (102 to 103 atoms): 1,132 to 2,086 s each on 16 vCPUs (AMD EPYC, Intel Xeon).", "HSE06 levels in VASP, 4 runs (102 to 103 atoms): 269 to 408 s each on 16 vCPUs (AMD EPYC, Intel Xeon).", "r²SCAN optical spectrum in VASP, 4 runs (102 to 103 atoms): 913 to 1,246 s each on 16 vCPUs (AMD EPYC)."]}